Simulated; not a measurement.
{"material": "amorphous B₀.₆Mg₀.₄O₁.₃ on 4H-SiC", "family": "amorphous insulators on GaN and silicon carbide", "design": {"channel": "4H-SiC", "host": "B", "guest": "Mg", "share": 0.4, "nitrogen": 0}, "what": "one periodic stack of amorphous B₀.₆Mg₀.₄O₁.₃ and 4H-SiC(0001), with two interfaces", "formula": "Mg21B32C120H24O81Si120", "method": "Quenched from the melt with the learned potential PET-MAD, and partly relaxed in r²SCAN with the channel's inner planes held. The barriers use this stack's line-up, HSE06 edges for the channel, and dielectric-dependent PBE0 edges for the vibrating glass. The channel is two mirrored halves, whose backs are capped with hydrogen and face each other across a gap.", "check_against_measurements": {"summary": "Barriers for holes were compared with 18 photoemission values from three groups, mostly of simple oxides on GaN. A change of insulator within one group's values was 0.63 eV off, against 1.03 eV for predicting no change, but among the metal oxides alone it was hardly better than predicting no change. Barriers for electrons failed the same check (1.6 eV off, no better than no change), and oxynitrides, the interface's own dipole and the other properties are unchecked.", "properties": {"barrier for holes": {"bar": "missed, with an error in a change of 0.63 eV, where 0.5 was allowed and predicting no change gives 1.03", "least_change_taken_as_resolved": "0.65 eV"}}, "failed": {"barrier for electrons": "an error in a change of 1.63 eV, against a bar of 0.50 and 1.60 for predicting no change"}}, "known_limit": "Against 12 measured cases on GaN and SiC, ten of this method's conduction edges were within about 0.8 eV, as often high as low. MgO's was about 3 eV too low, and that of an oxide of Al and Ti 1.5 eV too high. So a change in the barrier for electrons between insulators was no better than predicting none.", "caveats": ["By our own rule, a cell is partly crystallised if its cations' strongest Bragg peak is over half a perfect crystal's. Glassy ones have 0.15 to 0.4 of it, and some lie between.", "The hybrid's gaps of these glasses can miss those of real films by about 2 eV either way. Silica's is 9.9 eV against a measured 8.9 (Afanas'ev and Stesmans, 2000), and MgO's barriers on GaN are 2.3 eV for holes and 0.1 for electrons, against a measured 1.2 and 2.8 (Supardan and colleagues, 2019)."], "quench_ps": 13.8, "partly_crystallised": false, "strongest_bragg_peak_of_the_cations": 0.188, "barriers_ev": {"electrons": 1.492, "holes": 3.741}, "r2scan_gap_at_one_k_point_ev": 1.96, "largest_force_left_ev_angstrom": 0.305, "structure_from_learned_potential": {"lattice_angstrom": [[9.228, 5.328, 0.0], [-9.228, 5.328, 0.0], [0.0, 0.0, 47.464]], "sites_fractional": [["Si", 0.0071, 0.5073, 0.5772], ["Si", 0.171, 0.8394, 0.5761], ["Si", 0.9981, 0.0004, 0.5742], ["Si", 0.1684, 0.3331, 0.5766], ["Si", 0.3332, 0.6687, 0.5786], ["Si", 0.3308, 0.1728, 0.5768], ["Si", 0.5029, 0.5097, 0.5797], ["Si", 0.677, 0.8401, 0.5779], ["Si", 0.4939, 0.0011, 0.5776], ["Si", 0.6708, 0.3355, 0.5775], ["Si", 0.8361, 0.6646, 0.5768], ["Si", 0.8327, 0.1766, 0.5775], ["C", 0.1706, 0.6729, 0.5635], ["C", 0.3338, 0.0071, 0.5632], ["C", 0.1654, 0.1679, 0.5627], ["C", 0.3339, 0.5013, 0.5647], ["C", 0.5045, 0.8368, 0.5661], ["C", 0.5029, 0.3393, 0.5662], ["C", 0.6705, 0.6714, 0.5645], ["C", 0.8338, 0.0083, 0.5638], ["C", 0.6633, 0.1663, 0.5643], ["C", 0.8362, 0.4995, 0.5635], ["C", 0.0013, 0.8341, 0.5636], ["C", 0.0032, 0.3371, 0.5645], ["Si", 0.1672, 0.6675, 0.5242], ["Si", 0.3335, 0.0015, 0.5239], ["Si", 0.1666, 0.1671, 0.5235], ["Si", 0.3335, 0.5003, 0.5248], ["Si", 0.501, 0.8338, 0.5251], ["Si", 0.5009, 0.3348, 0.5251], ["Si", 0.6668, 0.6673, 0.5247], ["Si", 0.8325, 0.0015, 0.524], ["Si", 0.6658, 0.1662, 0.5244], ["Si", 0.8337, 0.4997, 0.5242], ["Si", 0.0002, 0.8328, 0.5239], ["Si", 0.0007, 0.334, 0.5244], ["C", 0.1667, 0.5, 0.5112], ["C", 0.3333, 0.8333, 0.5112], ["C", 0.1667, 1.0, 0.5112], ["C", 0.3333, 0.3333, 0.5112], ["C", 0.5, 0.6667, 0.5112], ["C", 0.5, 0.1667, 0.5112], ["C", 0.6667, 0.5, 0.5112], ["C", 0.8333, 0.8333, 0.5112], ["C", 0.6667, 1.0, 0.5112], ["C", 0.8333, 0.3333, 0.5112], ["C", 0.0, 0.6667, 0.5112], ["C", 0.0, 0.1667, 0.5112], ["Si", 0.1667, 0.5, 0.4713], ["Si", 0.3333, 0.8333, 0.4713], ["Si", 0.1667, 1.0, 0.4713], ["Si", 0.3333, 0.3333, 0.4713], ["Si", 0.5, 0.6667, 0.4713], ["Si", 0.5, 0.1667, 0.4713], ["Si", 0.6667, 0.5, 0.4713], ["Si", 0.8333, 0.8333, 0.4713], ["Si", 0.6667, 1.0, 0.4713], ["Si", 0.8333, 0.3333, 0.4713], ["Si", 0.0, 0.6667, 0.4713], ["Si", 0.0, 0.1667, 0.4713], ["C", 0.1667, 0.6667, 0.458], ["C", 0.3333, 0.0, 0.458], ["C", 0.1667, 0.1667, 0.458], ["C", 0.3333, 0.5, 0.458], ["C", 0.5, 0.8333, 0.458], ["C", 0.5, 0.3333, 0.458], ["C", 0.6667, 0.6667, 0.458], ["C", 0.8333, 0.0, 0.458], ["C", 0.6667, 0.1667, 0.458], ["C", 0.8333, 0.5, 0.458], ["C", 0.0, 0.8333, 0.458], ["C", 0.0, 0.3333, 0.458], ["Si", 0.1667, 0.6667, 0.4182], ["Si", 0.3333, 0.0, 0.4182], ["Si", 0.1667, 0.1667, 0.4182], ["Si", 0.3333, 0.5, 0.4182], ["Si", 0.5, 0.8333, 0.4182], ["Si", 0.5, 0.3333, 0.4182], ["Si", 0.6667, 0.6667, 0.4182], ["Si", 0.8333, 0.0, 0.4182], ["Si", 0.6667, 0.1667, 0.4182], ["Si", 0.8333, 0.5, 0.4182], ["Si", 0.0, 0.8333, 0.4182], ["Si", 0.0, 0.3333, 0.4182], ["C", 1.0, 0.5, 0.4051], ["C", 0.1667, 0.8333, 0.4051], ["C", 0.0, 0.0, 0.4051], ["C", 0.1667, 0.3333, 0.4051], ["C", 0.3333, 0.6667, 0.4051], ["C", 0.3333, 0.1667, 0.4051], ["C", 0.5, 0.5, 0.4051], ["C", 0.6667, 0.8333, 0.4051], ["C", 0.5, 1.0, 0.4051], ["C", 0.6667, 0.3333, 0.4051], ["C", 0.8333, 0.6667, 0.4051], ["C", 0.8333, 0.1667, 0.4051], ["Si", 1.0, 0.5, 0.3652], ["Si", 0.1667, 0.8333, 0.3652], ["Si", 0.0, 0.0, 0.3652], ["Si", 0.1667, 0.3333, 0.3652], ["Si", 0.3333, 0.6667, 0.3652], ["Si", 0.3333, 0.1667, 0.3652], ["Si", 0.5, 0.5, 0.3652], ["Si", 0.6667, 0.8333, 0.3652], ["Si", 0.5, 1.0, 0.3652], ["Si", 0.6667, 0.3333, 0.3652], ["Si", 0.8333, 0.6667, 0.3652], ["Si", 0.8333, 0.1667, 0.3652], ["C", 0.1667, 0.6667, 0.3519], ["C", 0.3333, 0.0, 0.3519], ["C", 0.1667, 0.1667, 0.3519], ["C", 0.3333, 0.5, 0.3519], ["C", 0.5, 0.8333, 0.3519], ["C", 0.5, 0.3333, 0.3519], ["C", 0.6667, 0.6667, 0.3519], ["C", 0.8333, 0.0, 0.3519], ["C", 0.6667, 0.1667, 0.3519], ["C", 0.8333, 0.5, 0.3519], ["C", 0.0, 0.8333, 0.3519], ["C", 0.0, 0.3333, 0.3519], ["H", 0.1667, 0.6667, 0.3293], ["H", 0.3333, 0.0, 0.3293], ["H", 0.1667, 0.1667, 0.3293], ["H", 0.3333, 0.5, 0.3293], ["H", 0.5, 0.8333, 0.3293], ["H", 0.5, 0.3333, 0.3293], ["H", 0.6667, 0.6667, 0.3293], ["H", 0.8333, 0.0, 0.3293], ["H", 0.6667, 0.1667, 0.3293], ["H", 0.8333, 0.5, 0.3293], ["H", 0.0, 0.8333, 0.3293], ["H", 0.0, 0.3333, 0.3293], ["Si", 0.0006, 0.4979, 0.9993], ["Si", 0.1653, 0.8445, 0.9975], ["Si", 0.0022, 0.0006, 0.0003], ["Si", 0.1763, 0.3419, 0.9996], ["Si", 0.334, 0.663, 0.9995], ["Si", 0.3462, 0.1734, 0.9993], ["Si", 0.4971, 0.5048, 0.0001], ["Si", 0.6656, 0.8355, 0.0005], ["Si", 0.5057, 0.9979, 0.0009], ["Si", 0.6674, 0.3354, 0.0014], ["Si", 0.8325, 0.6707, 0.9975], ["Si", 0.8399, 0.1752, 0.0014], ["C", 0.167, 0.6725, 0.0101], ["C", 0.338, 0.0025, 0.0121], ["C", 0.1733, 0.1693, 0.0114], ["C", 0.3347, 0.5027, 0.0155], ["C", 0.4994, 0.8313, 0.014], ["C", 0.5034, 0.3395, 0.0137], ["C", 0.6672, 0.6699, 0.0127], ["C", 0.8354, 0.0034, 0.0126], ["C", 0.6689, 0.1685, 0.014], ["C", 0.8351, 0.503, 0.0121], ["C", 0.9997, 0.8344, 0.0134], ["C", 0.0069, 0.3371, 0.0142], ["Si", 0.1665, 0.668, 0.0518], ["Si", 0.3337, 0.0, 0.0525], ["Si", 0.1684, 0.1674, 0.0523], ["Si", 0.3334, 0.5005, 0.0537], ["Si", 0.4995, 0.8322, 0.0533], ["Si", 0.5001, 0.3345, 0.0532], ["Si", 0.6667, 0.6672, 0.0526], ["Si", 0.8338, 0.0003, 0.0529], ["Si", 0.6669, 0.167, 0.0535], ["Si", 0.8338, 0.5011, 0.0524], ["Si", 0.9998, 0.8329, 0.0527], ["Si", 0.0018, 0.3344, 0.0533], ["C", 0.1667, 0.5, 0.0662], ["C", 0.3333, 0.8333, 0.0662], ["C", 0.1667, 1.0, 0.0662], ["C", 0.3333, 0.3333, 0.0662], ["C", 0.5, 0.6667, 0.0662], ["C", 0.5, 0.1667, 0.0662], ["C", 0.6667, 0.5, 0.0662], ["C", 0.8333, 0.8333, 0.0662], ["C", 0.6667, 1.0, 0.0662], ["C", 0.8333, 0.3333, 0.0662], ["C", 0.0, 0.6667, 0.0662], ["C", 0.0, 0.1667, 0.0662], ["Si", 0.1667, 0.5, 0.1061], ["Si", 0.3333, 0.8333, 0.1061], ["Si", 0.1667, 1.0, 0.1061], ["Si", 0.3333, 0.3333, 0.1061], ["Si", 0.5, 0.6667, 0.1061], ["Si", 0.5, 0.1667, 0.1061], ["Si", 0.6667, 0.5, 0.1061], ["Si", 0.8333, 0.8333, 0.1061], ["Si", 0.6667, 1.0, 0.1061], ["Si", 0.8333, 0.3333, 0.1061], ["Si", 0.0, 0.6667, 0.1061], ["Si", 0.0, 0.1667, 0.1061], ["C", 0.1667, 0.6667, 0.1194], ["C", 0.3333, 0.0, 0.1194], ["C", 0.1667, 0.1667, 0.1194], ["C", 0.3333, 0.5, 0.1194], ["C", 0.5, 0.8333, 0.1194], ["C", 0.5, 0.3333, 0.1194], ["C", 0.6667, 0.6667, 0.1194], ["C", 0.8333, 0.0, 0.1194], ["C", 0.6667, 0.1667, 0.1194], ["C", 0.8333, 0.5, 0.1194], ["C", 0.0, 0.8333, 0.1194], ["C", 0.0, 0.3333, 0.1194], ["Si", 0.1667, 0.6667, 0.1592], ["Si", 0.3333, 0.0, 0.1592], ["Si", 0.1667, 0.1667, 0.1592], ["Si", 0.3333, 0.5, 0.1592], ["Si", 0.5, 0.8333, 0.1592], ["Si", 0.5, 0.3333, 0.1592], ["Si", 0.6667, 0.6667, 0.1592], ["Si", 0.8333, 0.0, 0.1592], ["Si", 0.6667, 0.1667, 0.1592], ["Si", 0.8333, 0.5, 0.1592], ["Si", 0.0, 0.8333, 0.1592], ["Si", 0.0, 0.3333, 0.1592], ["C", 1.0, 0.5, 0.1723], ["C", 0.1667, 0.8333, 0.1723], ["C", 0.0, 0.0, 0.1723], ["C", 0.1667, 0.3333, 0.1723], ["C", 0.3333, 0.6667, 0.1723], ["C", 0.3333, 0.1667, 0.1723], ["C", 0.5, 0.5, 0.1723], ["C", 0.6667, 0.8333, 0.1723], ["C", 0.5, 1.0, 0.1723], ["C", 0.6667, 0.3333, 0.1723], ["C", 0.8333, 0.6667, 0.1723], ["C", 0.8333, 0.1667, 0.1723], ["Si", 1.0, 0.5, 0.2122], ["Si", 0.1667, 0.8333, 0.2122], ["Si", 0.0, 0.0, 0.2122], ["Si", 0.1667, 0.3333, 0.2122], ["Si", 0.3333, 0.6667, 0.2122], ["Si", 0.3333, 0.1667, 0.2122], ["Si", 0.5, 0.5, 0.2122], ["Si", 0.6667, 0.8333, 0.2122], ["Si", 0.5, 1.0, 0.2122], ["Si", 0.6667, 0.3333, 0.2122], ["Si", 0.8333, 0.6667, 0.2122], ["Si", 0.8333, 0.1667, 0.2122], ["C", 0.1667, 0.6667, 0.2255], ["C", 0.3333, 0.0, 0.2255], ["C", 0.1667, 0.1667, 0.2255], ["C", 0.3333, 0.5, 0.2255], ["C", 0.5, 0.8333, 0.2255], ["C", 0.5, 0.3333, 0.2255], ["C", 0.6667, 0.6667, 0.2255], ["C", 0.8333, 0.0, 0.2255], ["C", 0.6667, 0.1667, 0.2255], ["C", 0.8333, 0.5, 0.2255], ["C", 0.0, 0.8333, 0.2255], ["C", 0.0, 0.3333, 0.2255], ["H", 0.1667, 0.6667, 0.248], ["H", 0.3333, 0.0, 0.248], ["H", 0.1667, 0.1667, 0.248], ["H", 0.3333, 0.5, 0.248], ["H", 0.5, 0.8333, 0.248], ["H", 0.5, 0.3333, 0.248], ["H", 0.6667, 0.6667, 0.248], ["H", 0.8333, 0.0, 0.248], ["H", 0.6667, 0.1667, 0.248], ["H", 0.8333, 0.5, 0.248], ["H", 0.0, 0.8333, 0.248], ["H", 0.0, 0.3333, 0.248], ["Mg", 0.4375, 0.3646, 0.8517], ["O", 0.306, 0.9378, 0.7004], ["O", 0.5786, 0.344, 0.8783], ["O", 0.6244, 0.9604, 0.9246], ["B", 0.0104, 0.1368, 0.6578], ["B", 0.4007, 0.4533, 0.9086], ["B", 0.2821, 0.4474, 0.7732], ["O", 0.8813, 0.0097, 0.651], ["O", 0.7447, 0.4534, 0.8403], ["B", 0.6062, 0.0541, 0.6834], ["O", 0.7185, 0.6821, 0.7031], ["O", 0.4204, 0.3396, 0.9146], ["O", 0.4576, 0.997, 0.6118], ["O", 0.5651, 0.685, 0.7601], ["O", 0.2414, 0.2503, 0.8565], ["Mg", 0.1725, 0.6334, 0.7634], ["O", 0.1024, 0.6739, 0.6675], ["B", 0.2642, 0.769, 0.8127], ["B", 0.9706, 0.5067, 0.7224], ["B", 0.8006, 0.136, 0.8532], ["O", 0.9067, 0.3141, 0.9247], ["O", 0.073, 0.5157, 0.7982], ["O", 0.7608, 0.1319, 0.8807], ["O", 0.24, 0.5047, 0.7519], ["O", 0.1495, 0.4034, 0.8726], ["O", 0.5186, 0.3551, 0.8155], ["O", 0.4459, 0.9122, 0.7357], ["O", 0.0063, 0.9923, 0.9657], ["O", 0.6925, 0.3299, 0.612], ["B", 0.1028, 0.9645, 0.9505], ["O", 0.5474, 0.2228, 0.9235], ["O", 0.5099, 0.5348, 0.6134], ["O", 0.7233, 0.8568, 0.6135], ["O", 0.7264, 0.593, 0.756], ["Mg", 0.781, 0.7913, 0.9377], ["O", 0.4963, 0.9258, 0.6715], ["O", 0.8492, 0.3656, 0.6506], ["O", 0.8887, 0.9552, 0.9107], ["O", 0.9857, 0.4646, 0.9654], ["Mg", 0.311, 0.5978, 0.8677], ["B", 0.9169, 0.8892, 0.7869], ["O", 0.2349, 0.5434, 0.6678], ["O", 0.4476, 0.5161, 0.8809], ["O", 0.7639, 0.0018, 0.8422], ["O", 0.021, 0.6241, 0.7402], ["B", 0.4077, 0.9938, 0.6744], ["O", 0.4645, 0.5243, 0.7069], ["O", 0.3437, 0.5115, 0.925], ["O", 0.528, 0.9883, 0.9666], ["O", 0.6775, 0.9574, 0.7945], ["Mg", 0.4057, 0.6201, 0.6423], ["O", 0.0141, 0.2513, 0.6691], ["Mg", 0.9387, 0.5955, 0.6398], ["O", 0.8274, 0.8413, 0.7632], ["B", 0.3234, 0.943, 0.6243], ["O", 0.2051, 0.3719, 0.9659], ["O", 0.6484, 0.3155, 0.9667], ["O", 0.6595, 0.8521, 0.9652], ["O", 0.6611, 0.7081, 0.9036], ["O", 0.5687, 0.6575, 0.6646], ["B", 0.1711, 0.9233, 0.7983], ["O", 0.7305, 0.097, 0.6951], ["Mg", 0.4794, 0.1158, 0.7252], ["Mg", 0.727, 0.4062, 0.755], ["O", 0.3404, 0.6379, 0.9659], ["Mg", 0.5226, 0.8442, 0.7694], ["B", 0.7892, 0.2992, 0.6257], ["B", 0.0306, 0.051, 0.9096], ["O", 0.8918, 0.9484, 0.8092], ["B", 0.1685, 0.6136, 0.6827], ["O", 0.327, 0.6677, 0.6119], ["O", 0.5106, 0.758, 0.8739], ["O", 0.1927, 0.8599, 0.6107], ["B", 0.1973, 0.5411, 0.8108], ["Mg", 0.2775, 0.5134, 0.7105], ["O", 0.8259, 0.6825, 0.9642], ["Mg", 0.8974, 0.416, 0.8195], ["Mg", 0.6952, 0.6601, 0.6349], ["O", 0.2546, 0.6562, 0.8314], ["O", 0.8657, 0.715, 0.6619], ["O", 0.182, 0.8305, 0.818], ["Mg", 0.0758, 0.411, 0.6401], ["O", 0.1621, 0.8884, 0.9635], ["O", 0.9733, 0.827, 0.7051], ["O", 0.5222, 0.2822, 0.7472], ["B", 0.3485, 0.846, 0.7147], ["B", 0.771, 0.9699, 0.8137], ["O", 0.2768, 0.0468, 0.7901], ["O", 0.0311, 0.861, 0.7841], ["B", 0.5175, 0.3037, 0.9052], ["B", 0.1592, 0.2758, 0.8738], ["B", 0.5803, 0.6212, 0.6911], ["O", 0.8334, 0.3949, 0.723], ["O", 0.1281, 0.0167, 0.9236], ["B", 0.6984, 0.7053, 0.7607], ["O", 0.3286, 0.7802, 0.7874], ["B", 0.8509, 0.743, 0.6894], ["B", 0.7285, 0.4154, 0.8691], ["O", 0.0167, 0.5098, 0.611], ["O", 0.9825, 0.997, 0.6085], ["Mg", 0.7053, 0.1667, 0.918], ["O", 0.8844, 0.2643, 0.8408], ["Mg", 0.7113, 0.9254, 0.8902], ["O", 0.1674, 0.309, 0.6126], ["O", 0.2778, 0.4829, 0.8019], ["B", 0.5997, 0.9297, 0.9518], ["O", 0.8491, 0.1989, 0.9673], ["O", 0.3004, 0.1778, 0.6112], ["O", 0.3389, 0.3642, 0.7669], ["B", 0.8616, 0.9554, 0.6246], ["B", 0.6589, 0.3933, 0.8158], ["Mg", 0.8732, 0.2938, 0.6889], ["O", 0.7371, 0.3805, 0.7946], ["B", 0.5201, 0.2387, 0.9531], ["B", 0.2041, 0.2068, 0.6247], ["O", 0.1433, 0.1455, 0.6498], ["B", 0.9221, 0.3313, 0.9523], ["O", 0.3868, 0.181, 0.9647], ["O", 0.5281, 0.136, 0.6838], ["Mg", 0.1202, 0.8591, 0.6763], ["Mg", 0.9398, 0.753, 0.7438], ["Mg", 0.9515, 0.3412, 0.8855], ["O", 0.0581, 0.4885, 0.7027], ["Mg", 0.4037, 0.2408, 0.7826], ["B", 0.5496, 0.6706, 0.8869], ["O", 0.2823, 0.7048, 0.7068], ["O", 0.8299, 0.2042, 0.6124], ["O", 0.4703, 0.5035, 0.9663], ["O", 0.8395, 0.6536, 0.6105], ["O", 0.3097, 0.9739, 0.6519], ["O", 0.8383, 0.44, 0.8842], ["B", 0.3379, 0.5049, 0.9562], ["O", 0.0747, 0.1788, 0.8948], ["Mg", 0.5093, 0.4715, 0.7429]]}, "structure_after_r2scan": {"lattice_angstrom": [[9.228, 5.328, 0.0], [-9.228, 5.328, 0.0], [0.0, 0.0, 47.464]], "sites_fractional": [["Si", 0.0006, 0.5002, 0.5776], ["Si", 0.1656, 0.8332, 0.5757], ["Si", 0.9957, 0.9956, 0.5739], ["Si", 0.1673, 0.3276, 0.5758], ["Si", 0.3275, 0.6576, 0.5806], ["Si", 0.3297, 0.1679, 0.5762], ["Si", 0.5012, 0.5023, 0.5789], ["Si", 0.6739, 0.8346, 0.5782], ["Si", 0.4887, 0.9951, 0.5784], ["Si", 0.6663, 0.3305, 0.5765], ["Si", 0.8314, 0.6604, 0.5768], ["Si", 0.8275, 0.1693, 0.5773], ["C", 0.1675, 0.6663, 0.5645], ["C", 0.3306, 0.0013, 0.5633], ["C", 0.1634, 0.1626, 0.5625], ["C", 0.3319, 0.497, 0.5646], ["C", 0.499, 0.8297, 0.5679], ["C", 0.4999, 0.3336, 0.565], ["C", 0.6677, 0.6679, 0.5641], ["C", 0.8308, 0.0031, 0.5638], ["C", 0.6585, 0.1602, 0.5641], ["C", 0.833, 0.4959, 0.5634], ["C", 0.9978, 0.8294, 0.5634], ["C", 0.0, 0.3316, 0.5648], ["Si", 0.1668, 0.6661, 0.5246], ["Si", 0.3333, 0.0008, 0.5239], ["Si", 0.1663, 0.1661, 0.5233], ["Si", 0.3332, 0.4999, 0.5247], ["Si", 0.4999, 0.8323, 0.5255], ["Si", 0.5002, 0.3337, 0.5247], ["Si", 0.6665, 0.6669, 0.5245], ["Si", 0.8321, 0.0007, 0.524], ["Si", 0.6646, 0.1648, 0.5243], ["Si", 0.8334, 0.4994, 0.5241], ["Si", 0.9996, 0.832, 0.5238], ["Si", 0.0001, 0.3331, 0.5245], ["C", 0.1667, 0.5, 0.5112], ["C", 0.3333, 0.8333, 0.5112], ["C", 0.1667, 1.0, 0.5112], ["C", 0.3333, 0.3333, 0.5112], ["C", 0.5, 0.6667, 0.5112], ["C", 0.5, 0.1667, 0.5112], ["C", 0.6667, 0.5, 0.5112], ["C", 0.8333, 0.8333, 0.5112], ["C", 0.6667, 1.0, 0.5112], ["C", 0.8333, 0.3333, 0.5112], ["C", 0.0, 0.6667, 0.5112], ["C", 0.0, 0.1667, 0.5112], ["Si", 0.1667, 0.5, 0.4713], ["Si", 0.3333, 0.8333, 0.4713], ["Si", 0.1667, 1.0, 0.4713], ["Si", 0.3333, 0.3333, 0.4713], ["Si", 0.5, 0.6667, 0.4713], ["Si", 0.5, 0.1667, 0.4713], ["Si", 0.6667, 0.5, 0.4713], ["Si", 0.8333, 0.8333, 0.4713], ["Si", 0.6667, 1.0, 0.4713], ["Si", 0.8333, 0.3333, 0.4713], ["Si", 0.0, 0.6667, 0.4713], ["Si", 0.0, 0.1667, 0.4713], ["C", 0.1667, 0.6667, 0.458], ["C", 0.3333, 0.0, 0.458], ["C", 0.1667, 0.1667, 0.458], ["C", 0.3333, 0.5, 0.458], ["C", 0.5, 0.8333, 0.458], ["C", 0.5, 0.3333, 0.458], ["C", 0.6667, 0.6667, 0.458], ["C", 0.8333, 0.0, 0.458], ["C", 0.6667, 0.1667, 0.458], ["C", 0.8333, 0.5, 0.458], ["C", 0.0, 0.8333, 0.458], ["C", 0.0, 0.3333, 0.458], ["Si", 0.1667, 0.6667, 0.4182], ["Si", 0.3333, 0.0, 0.4182], ["Si", 0.1667, 0.1667, 0.4182], ["Si", 0.3333, 0.5, 0.4182], ["Si", 0.5, 0.8333, 0.4182], ["Si", 0.5, 0.3333, 0.4182], ["Si", 0.6667, 0.6667, 0.4182], ["Si", 0.8333, 0.0, 0.4182], ["Si", 0.6667, 0.1667, 0.4182], ["Si", 0.8333, 0.5, 0.4182], ["Si", 0.0, 0.8333, 0.4182], ["Si", 0.0, 0.3333, 0.4182], ["C", 1.0, 0.5, 0.4051], ["C", 0.1667, 0.8333, 0.4051], ["C", 0.0, 0.0, 0.4051], ["C", 0.1667, 0.3333, 0.4051], ["C", 0.3333, 0.6667, 0.4051], ["C", 0.3333, 0.1667, 0.4051], ["C", 0.5, 0.5, 0.4051], ["C", 0.6667, 0.8333, 0.4051], ["C", 0.5, 1.0, 0.4051], ["C", 0.6667, 0.3333, 0.4051], ["C", 0.8333, 0.6667, 0.4051], ["C", 0.8333, 0.1667, 0.4051], ["Si", 1.0, 0.5, 0.3652], ["Si", 0.1667, 0.8333, 0.3652], ["Si", 0.0, 0.0, 0.3652], ["Si", 0.1667, 0.3333, 0.3652], ["Si", 0.3333, 0.6667, 0.3652], ["Si", 0.3333, 0.1667, 0.3652], ["Si", 0.5, 0.5, 0.3652], ["Si", 0.6667, 0.8333, 0.3652], ["Si", 0.5, 1.0, 0.3652], ["Si", 0.6667, 0.3333, 0.3652], ["Si", 0.8333, 0.6667, 0.3652], ["Si", 0.8333, 0.1667, 0.3652], ["C", 0.1667, 0.6667, 0.3519], ["C", 0.3333, 0.0, 0.3519], ["C", 0.1667, 0.1667, 0.3519], ["C", 0.3333, 0.5, 0.3519], ["C", 0.5, 0.8333, 0.3519], ["C", 0.5, 0.3333, 0.3519], ["C", 0.6667, 0.6667, 0.3519], ["C", 0.8333, 0.0, 0.3519], ["C", 0.6667, 0.1667, 0.3519], ["C", 0.8333, 0.5, 0.3519], ["C", 0.0, 0.8333, 0.3519], ["C", 0.0, 0.3333, 0.3519], ["H", 0.1667, 0.6667, 0.3293], ["H", 0.3333, 0.0, 0.3293], ["H", 0.1667, 0.1667, 0.3293], ["H", 0.3333, 0.5, 0.3293], ["H", 0.5, 0.8333, 0.3293], ["H", 0.5, 0.3333, 0.3293], ["H", 0.6667, 0.6667, 0.3293], ["H", 0.8333, 0.0, 0.3293], ["H", 0.6667, 0.1667, 0.3293], ["H", 0.8333, 0.5, 0.3293], ["H", 0.0, 0.8333, 0.3293], ["H", 0.0, 0.3333, 0.3293], ["Si", 0.9969, 0.4936, 0.9989], ["Si", 0.1627, 0.8403, 0.9978], ["Si", 0.0005, 0.9984, 0.0007], ["Si", 0.173, 0.3381, 0.0002], ["Si", 0.3314, 0.6601, 0.9993], ["Si", 0.3409, 0.1696, 0.0002], ["Si", 0.4952, 0.5018, 0.0001], ["Si", 0.6632, 0.8339, 0.0008], ["Si", 0.5022, 0.9956, 0.0017], ["Si", 0.6639, 0.3313, 0.0012], ["Si", 0.8305, 0.6674, 0.998], ["Si", 0.837, 0.1715, 0.0018], ["C", 0.1644, 0.6688, 0.0097], ["C", 0.3348, 0.9994, 0.0125], ["C", 0.17, 0.167, 0.0121], ["C", 0.3329, 0.5004, 0.0154], ["C", 0.4964, 0.8286, 0.0141], ["C", 0.5011, 0.337, 0.0137], ["C", 0.665, 0.6676, 0.0126], ["C", 0.8335, 0.0007, 0.0127], ["C", 0.6666, 0.1661, 0.0141], ["C", 0.8324, 0.4995, 0.0119], ["C", 0.9976, 0.8317, 0.0136], ["C", 0.0044, 0.3345, 0.0143], ["Si", 0.1659, 0.6672, 0.0517], ["Si", 0.333, 0.9994, 0.0527], ["Si", 0.1678, 0.1671, 0.0526], ["Si", 0.3333, 0.5002, 0.0537], ["Si", 0.4988, 0.8314, 0.0533], ["Si", 0.4999, 0.3343, 0.0532], ["Si", 0.6661, 0.6668, 0.0526], ["Si", 0.8334, 0.9998, 0.0529], ["Si", 0.6667, 0.1667, 0.0535], ["Si", 0.8332, 0.5001, 0.0523], ["Si", 0.9994, 0.8324, 0.0528], ["Si", 0.0014, 0.334, 0.0533], ["C", 0.1667, 0.5, 0.0662], ["C", 0.3333, 0.8333, 0.0662], ["C", 0.1667, 1.0, 0.0662], ["C", 0.3333, 0.3333, 0.0662], ["C", 0.5, 0.6667, 0.0662], ["C", 0.5, 0.1667, 0.0662], ["C", 0.6667, 0.5, 0.0662], ["C", 0.8333, 0.8333, 0.0662], ["C", 0.6667, 1.0, 0.0662], ["C", 0.8333, 0.3333, 0.0662], ["C", 0.0, 0.6667, 0.0662], ["C", 0.0, 0.1667, 0.0662], ["Si", 0.1667, 0.5, 0.1061], ["Si", 0.3333, 0.8333, 0.1061], ["Si", 0.1667, 1.0, 0.1061], ["Si", 0.3333, 0.3333, 0.1061], ["Si", 0.5, 0.6667, 0.1061], ["Si", 0.5, 0.1667, 0.1061], ["Si", 0.6667, 0.5, 0.1061], ["Si", 0.8333, 0.8333, 0.1061], ["Si", 0.6667, 1.0, 0.1061], ["Si", 0.8333, 0.3333, 0.1061], ["Si", 0.0, 0.6667, 0.1061], ["Si", 0.0, 0.1667, 0.1061], ["C", 0.1667, 0.6667, 0.1194], ["C", 0.3333, 0.0, 0.1194], ["C", 0.1667, 0.1667, 0.1194], ["C", 0.3333, 0.5, 0.1194], ["C", 0.5, 0.8333, 0.1194], ["C", 0.5, 0.3333, 0.1194], ["C", 0.6667, 0.6667, 0.1194], ["C", 0.8333, 0.0, 0.1194], ["C", 0.6667, 0.1667, 0.1194], ["C", 0.8333, 0.5, 0.1194], ["C", 0.0, 0.8333, 0.1194], ["C", 0.0, 0.3333, 0.1194], ["Si", 0.1667, 0.6667, 0.1592], ["Si", 0.3333, 0.0, 0.1592], ["Si", 0.1667, 0.1667, 0.1592], ["Si", 0.3333, 0.5, 0.1592], ["Si", 0.5, 0.8333, 0.1592], ["Si", 0.5, 0.3333, 0.1592], ["Si", 0.6667, 0.6667, 0.1592], ["Si", 0.8333, 0.0, 0.1592], ["Si", 0.6667, 0.1667, 0.1592], ["Si", 0.8333, 0.5, 0.1592], ["Si", 0.0, 0.8333, 0.1592], ["Si", 0.0, 0.3333, 0.1592], ["C", 1.0, 0.5, 0.1723], ["C", 0.1667, 0.8333, 0.1723], ["C", 0.0, 0.0, 0.1723], ["C", 0.1667, 0.3333, 0.1723], ["C", 0.3333, 0.6667, 0.1723], ["C", 0.3333, 0.1667, 0.1723], ["C", 0.5, 0.5, 0.1723], ["C", 0.6667, 0.8333, 0.1723], ["C", 0.5, 1.0, 0.1723], ["C", 0.6667, 0.3333, 0.1723], ["C", 0.8333, 0.6667, 0.1723], ["C", 0.8333, 0.1667, 0.1723], ["Si", 1.0, 0.5, 0.2122], ["Si", 0.1667, 0.8333, 0.2122], ["Si", 0.0, 0.0, 0.2122], ["Si", 0.1667, 0.3333, 0.2122], ["Si", 0.3333, 0.6667, 0.2122], ["Si", 0.3333, 0.1667, 0.2122], ["Si", 0.5, 0.5, 0.2122], ["Si", 0.6667, 0.8333, 0.2122], ["Si", 0.5, 1.0, 0.2122], ["Si", 0.6667, 0.3333, 0.2122], ["Si", 0.8333, 0.6667, 0.2122], ["Si", 0.8333, 0.1667, 0.2122], ["C", 0.1667, 0.6667, 0.2255], ["C", 0.3333, 0.0, 0.2255], ["C", 0.1667, 0.1667, 0.2255], ["C", 0.3333, 0.5, 0.2255], ["C", 0.5, 0.8333, 0.2255], ["C", 0.5, 0.3333, 0.2255], ["C", 0.6667, 0.6667, 0.2255], ["C", 0.8333, 0.0, 0.2255], ["C", 0.6667, 0.1667, 0.2255], ["C", 0.8333, 0.5, 0.2255], ["C", 0.0, 0.8333, 0.2255], ["C", 0.0, 0.3333, 0.2255], ["H", 0.1667, 0.6667, 0.248], ["H", 0.3333, 0.0, 0.248], ["H", 0.1667, 0.1667, 0.248], ["H", 0.3333, 0.5, 0.248], ["H", 0.5, 0.8333, 0.248], ["H", 0.5, 0.3333, 0.248], ["H", 0.6667, 0.6667, 0.248], ["H", 0.8333, 0.0, 0.248], ["H", 0.6667, 0.1667, 0.248], ["H", 0.8333, 0.5, 0.248], ["H", 0.0, 0.8333, 0.248], ["H", 0.0, 0.3333, 0.248], ["Mg", 0.4065, 0.3308, 0.8501], ["O", 0.2766, 0.8868, 0.7004], ["O", 0.5284, 0.2909, 0.8774], ["O", 0.6116, 0.9565, 0.9251], ["B", 0.0159, 0.1354, 0.6556], ["B", 0.3757, 0.4258, 0.9083], ["B", 0.2447, 0.3973, 0.7734], ["O", 0.8878, 0.0023, 0.6512], ["O", 0.7115, 0.3864, 0.8416], ["B", 0.5793, 0.0001, 0.6804], ["O", 0.685, 0.623, 0.7029], ["O", 0.381, 0.3037, 0.9141], ["O", 0.4459, 0.9844, 0.6132], ["O", 0.532, 0.6594, 0.7585], ["O", 0.213, 0.2067, 0.8553], ["Mg", 0.134, 0.585, 0.761], ["O", 0.0493, 0.6279, 0.6677], ["B", 0.2276, 0.7282, 0.8112], ["B", 0.9085, 0.4366, 0.7223], ["B", 0.7831, 0.0929, 0.8526], ["O", 0.9077, 0.3014, 0.9246], ["O", 0.0417, 0.4763, 0.798], ["O", 0.7511, 0.089, 0.8805], ["O", 0.1852, 0.4375, 0.7522], ["O", 0.1368, 0.3728, 0.872], ["O", 0.4921, 0.3118, 0.8151], ["O", 0.4512, 0.9261, 0.7365], ["O", 0.0081, 0.9922, 0.9662], ["O", 0.6835, 0.3225, 0.6109], ["B", 0.0941, 0.9527, 0.9509], ["O", 0.5236, 0.2017, 0.9243], ["O", 0.5091, 0.5164, 0.6122], ["O", 0.7208, 0.8522, 0.6141], ["O", 0.6908, 0.5627, 0.7586], ["Mg", 0.754, 0.7609, 0.9388], ["O", 0.4592, 0.8686, 0.6709], ["O", 0.8088, 0.3344, 0.6514], ["O", 0.867, 0.9231, 0.912], ["O", 0.9793, 0.4553, 0.9651], ["Mg", 0.2871, 0.5721, 0.8677], ["B", 0.8878, 0.8604, 0.7845], ["O", 0.2173, 0.5445, 0.6729], ["O", 0.4285, 0.4873, 0.8804], ["O", 0.7261, 0.9615, 0.8392], ["O", 0.9376, 0.5365, 0.7433], ["B", 0.3745, 0.9462, 0.6763], ["O", 0.4315, 0.4962, 0.7068], ["O", 0.3332, 0.4968, 0.9247], ["O", 0.5204, 0.9844, 0.9674], ["O", 0.6525, 0.9346, 0.7912], ["Mg", 0.4011, 0.6827, 0.651], ["O", 0.0136, 0.253, 0.664], ["Mg", 0.8916, 0.5541, 0.6385], ["O", 0.7969, 0.8119, 0.761], ["B", 0.309, 0.9292, 0.6247], ["O", 0.2016, 0.3666, 0.9665], ["O", 0.6385, 0.3057, 0.9663], ["O", 0.6528, 0.8486, 0.9653], ["O", 0.6347, 0.6803, 0.9045], ["O", 0.5449, 0.6417, 0.6657], ["B", 0.1389, 0.8854, 0.7969], ["O", 0.7095, 0.0421, 0.6886], ["Mg", 0.5393, 0.1309, 0.7241], ["Mg", 0.7139, 0.3905, 0.7565], ["O", 0.3367, 0.6321, 0.9657], ["Mg", 0.4884, 0.8179, 0.7684], ["B", 0.7693, 0.2787, 0.6252], ["B", 0.0077, 0.0204, 0.9096], ["O", 0.8657, 0.9235, 0.8065], ["B", 0.0985, 0.5527, 0.6812], ["O", 0.3072, 0.6347, 0.6146], ["O", 0.4849, 0.7297, 0.8748], ["O", 0.1819, 0.8508, 0.6103], ["B", 0.1672, 0.5019, 0.8102], ["Mg", 0.26, 0.5099, 0.714], ["O", 0.8235, 0.6751, 0.9647], ["Mg", 0.8678, 0.3603, 0.8188], ["Mg", 0.6734, 0.6485, 0.6345], ["O", 0.2258, 0.6201, 0.8302], ["O", 0.8349, 0.6849, 0.6618], ["O", 0.1462, 0.7906, 0.8166], ["Mg", 0.1111, 0.4266, 0.6352], ["O", 0.1561, 0.8795, 0.9637], ["O", 0.9407, 0.774, 0.7062], ["O", 0.5116, 0.2624, 0.7466], ["B", 0.3297, 0.8318, 0.7222], ["B", 0.742, 0.9416, 0.8108], ["O", 0.2445, 0.009, 0.789], ["O", 0.9978, 0.825, 0.7825], ["B", 0.4757, 0.2636, 0.9052], ["B", 0.1375, 0.2397, 0.8728], ["B", 0.5496, 0.5863, 0.691], ["O", 0.7785, 0.3133, 0.7208], ["O", 0.1109, 0.9944, 0.923], ["B", 0.6638, 0.6773, 0.7602], ["O", 0.2901, 0.7376, 0.7858], ["B", 0.8193, 0.6966, 0.6898], ["B", 0.6759, 0.3403, 0.8697], ["O", 0.0001, 0.4936, 0.6119], ["O", 0.9812, 0.9913, 0.6083], ["Mg", 0.6976, 0.1659, 0.9158], ["O", 0.8762, 0.222, 0.8409], ["Mg", 0.6847, 0.8923, 0.8936], ["O", 0.1712, 0.3028, 0.6115], ["O", 0.2448, 0.4397, 0.8018], ["B", 0.5916, 0.9269, 0.9524], ["O", 0.8462, 0.1909, 0.9676], ["O", 0.3037, 0.1709, 0.6109], ["O", 0.3169, 0.3281, 0.7674], ["B", 0.8615, 0.9486, 0.6246], ["B", 0.63, 0.3431, 0.8162], ["Mg", 0.8459, 0.2438, 0.6834], ["O", 0.7107, 0.3359, 0.7947], ["B", 0.5076, 0.2266, 0.9538], ["B", 0.2105, 0.2045, 0.624], ["O", 0.1497, 0.1454, 0.6493], ["B", 0.9196, 0.3211, 0.9523], ["O", 0.3759, 0.1747, 0.9655], ["O", 0.5064, 0.0835, 0.6832], ["Mg", 0.0905, 0.8211, 0.6771], ["Mg", 0.9012, 0.7076, 0.7449], ["Mg", 0.9372, 0.2908, 0.8855], ["O", 0.0154, 0.4506, 0.7029], ["Mg", 0.3818, 0.2009, 0.7808], ["B", 0.525, 0.6413, 0.8872], ["O", 0.2556, 0.6875, 0.7268], ["O", 0.814, 0.1875, 0.6123], ["O", 0.4676, 0.4996, 0.9661], ["O", 0.8286, 0.6487, 0.6104], ["O", 0.2848, 0.9388, 0.6532], ["O", 0.7696, 0.3406, 0.8868], ["B", 0.3325, 0.4978, 0.9564], ["O", 0.046, 0.1457, 0.8936], ["Mg", 0.4813, 0.4358, 0.7422]]}, "definitions": "The barrier for holes is the channel's valence edge less the insulator's, and that for electrons is the insulator's conduction edge less the channel's. By our own rule, the glass's valence edge passes over one filled level for every 20 anions, which in oxides usually puts it 0.2 to 0.7 eV under the highest, and with nitrogen can put it further. Its conduction edge passes over up to as many empty levels that are spread over fewer than ten atoms.", "run_times": ["r²SCAN and HSE06 on the channel's crystal (8 atoms): 8 s on 16 vCPUs (Intel Xeon).", "melt, quench and vibrations of the glass with PET-MAD, 6 runs (131 atoms): 1,390 to 1,945 s each on 4 vCPUs (Intel Xeon).", "r²SCAN relaxation of the glass in the DFT code, 6 runs (131 atoms): 235 to 825 s each on 16 vCPUs (AMD EPYC).", "levels of the glass in the DFT code, once with HSE06 and twice with dielectric-dependent PBE0, 6 runs (131 atoms): 247 to 643 s each on 16 vCPUs (AMD EPYC, Intel Xeon).", "melt and quench of the insulator on the channel with PET-MAD, 10 runs (302 atoms): 1,370 to 2,985 s each on 16 vCPUs (AMD EPYC, Intel Xeon).", "r²SCAN relaxation of the stack in the DFT code, 10 runs (398 atoms): 210 to 527 s each on 16 vCPUs (AMD EPYC, Intel Xeon)."]}